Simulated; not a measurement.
{"formula": "Zr2AgZn", "space_group": "P4mm", "property": "Bader charges", "method": {"name": "r²SCAN, with Bader's analysis of the density", "program": "our DFT code", "known_error": "In our tests on over 100 crystals, our DFT code's and VASP's mean charges of an element differed by 0.01 e in the median, and by about 0.3 e at most, in perchlorates, where our DFT code's match a calculation with all the electrons."}, "notes": ["A Bader charge is not an oxidation state: in a salt it's usually smaller, and in an alloy it also counts how the atoms share the space.", "Our own script averages the atoms' charges, and gives any maximum of the density on a bond between two like atoms of a non-metal or metalloid to those atoms.", "Electrons between the atoms, as in an electride, count as an atom's unless the density has a maximum there."], "caution": "Some of these results are doubtful; see the notes after them.", "values": {"mean_charges_e": {"Zr": null, "Ag": -0.76, "Zn": -0.37}, "mean_basin_volumes_Å3": {"Zr": 19.1, "Ag": 21.2, "Zn": 17.1}, "electrons_outside_the_atoms_per_formula_unit": null}, "structure": {"cell": {"a": 3.165, "c": 7.768}, "sites": [["Zr", "1a", 0, 0, 0], ["Zr", "1b", 0.5, 0.5, 0.2842], ["Ag", "1a", 0, 0, 0.555], ["Zn", "1b", 0.5, 0.5, 0.7472]], "relaxed_in": "r²SCAN", "starting_structure": "a calculated one from the Open Quantum Materials Database"}, "ground_state": {"method": "r²SCAN", "program": "our DFT code", "energy_above_hull_meV_per_atom": 90, "magnetic_order": "none"}, "notes_on_the_results": {"notes": ["The density has maxima away from the nuclei, whose 0.26 electrons per formula unit belong to no atom.", "Some are so faint that a small change of the density could remove them. Zr has +0.70 e with them and about +0.57 without, so its charge is not settled."]}, "run_times": {"this_property": ["Our DFT code, r²SCAN single point with Bader charges (4 atoms, 2,700 k-points): 51 s on 4 vCPUs (Intel Xeon)."]}}